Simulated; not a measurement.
{"formula": "Al2W3O12", "space_group": "Pbcn", "property": "relaxed structure and ground state", "method": {"name": "r²SCAN+D3", "program": "dft", "in_general": "The crystal is relaxed with density functional theory in a plane-wave PAW code, using r²SCAN+D3, with spin. That is r²SCAN, a meta-GGA functional, with the D3(BJ) correction for dispersion forces. DFT starts from a learned potential's guess (PET-MAD or PET-OMat) where that lies near the starting structure, and from the starting structure too where the guess goes far. A few collinear magnetic orders are tried wherever a moment survives, and the relaxation keeps the starting symmetry unless such an order lowers it. All this is at 0 K, for perfectly ordered crystals, without zero-point energy, spin–orbit coupling or a Hubbard U. D3 adds an attraction between pairs of atoms, whose strength goes by their elements and their numbers of neighbours. It is used with Becke–Johnson damping and without its three-body term. D4 has one, but its pair terms differ too, since they depend on charges and have other fitted numbers. In the binding between layers, chains or molecules, that difference outweighed the triples in about half of 38 crystals that we compared. For some elements the pairs' strength can change abruptly with the number of neighbours, which put steps of up to 75 meV per atom in the energies of their measured crystals as we scaled the cells. Such steps turned up with Cr, Mn, Fe, Co, Ni, Ge, Mo, Tc, Ru, Pd, In, Sn, W, Re, Tl and Pb, though seldom with some of them."}, "notes": ["The dispersion term of r²SCAN+D3 can change abruptly with an atom's number of neighbours. As we scaled measured crystals' cells, this put steps of up to 8 meV per atom in the energies of some with W. We didn't check this crystal or its elements' references for such a step. One could make its cell and energy wrong."], "caution": "Some of these results are doubtful; see the notes after them.", "values": {"volume_Å3_per_atom": 15.17, "density_g_per_cm3": 5.13, "formation_energy_eV_per_atom": -2.587, "band_gap_eV": 5.05, "least_direct_gap_eV": 5.1, "magnetic_order": "none"}, "structure": {"cell": {"a": 12.507, "b": 9.046, "c": 9.119}, "sites": [["Al", "8d", 0.1203, 0.2503, 0.0356], ["W", "4c", 0, 0.5228, 0.25], ["W", "8d", 0.1451, 0.1002, 0.3781], ["O", "8d", 0.0197, 0.1784, 0.4221], ["O", "8d", 0.0615, 0.3668, 0.8857], ["O", "8d", 0.0987, 0.408, 0.1695], ["O", "8d", 0.1399, 0.0936, 0.9041], ["O", "8d", 0.174, 0.1341, 0.1907], ["O", "8d", 0.2437, 0.1792, 0.4927]], "relaxed_in": "r²SCAN+D3", "starting_structure": "a calculated one from the Materials Project", "before_relaxation": {"space_group": "Pbcn", "cell": {"a": 12.608, "b": 9.087, "c": 9.165}, "sites": [["Al", "8d", 0.1197, 0.2502, 0.035], ["W", "4c", 0, 0.524, 0.25], ["W", "8d", 0.1449, 0.1025, 0.3806], ["O", "8d", 0.02, 0.1808, 0.4262], ["O", "8d", 0.0644, 0.365, 0.8827], ["O", "8d", 0.0966, 0.4091, 0.1653], ["O", "8d", 0.14, 0.0914, 0.9075], ["O", "8d", 0.1708, 0.1366, 0.1924], ["O", "8d", 0.2445, 0.1818, 0.4933]]}}, "notes_on_the_results": {"notes": ["Relaxed Al₂W₃O₁₂: space group Pbcn, 68 atoms in the primitive cell, 15.17 Å³ per atom, 5.13 g/cm³", "Neighbours: Al has 6 O at 1.86 to 1.91 Å [AlO₆ octahedron]. W1 and W2 have 4 O at 1.77 Å [WO₄ tetrahedron]. O1, O2, O3, O4, O5 and O6 have 1 W at 1.77 Å and 1 Al at 1.86 to 1.91 Å (W–O–Al 138 to 177°). The shortest Al–W distance is 3.42 Å.", "Formation energy: −2.587 eV per atom, from fcc Al (space group Fm-3m), bcc W (space group Im-3m) and O₂ molecules.", "D3's coefficients for W aren't steady in this crystal. As its lengths go from 85% to 102%, their change moves D3's energy by 14.6 meV per atom, by the program s-dftd3. In our tests of HSE06+D3, crystals in which it moved by over 8 meV per atom typically came out 2% larger in volume than in r²SCAN+rVV10, and others 3% smaller. So this cell and its energy may be false.", "Magnetism: no moments survive from a start with parallel spins.", "Band gap (r²SCAN+D3): 5.05 eV, indirect, from Γ to a point near k = (0, 0.42, 0). At their nearest, the two edges' k-points lie 0.29 Å⁻¹ apart. The least direct gap is 5.10 eV, at a point near k = (0, 0.17, 0). Here k is in the reciprocal axes of the conventional cell."], "on_the_method": {"caveats": ["D3's coefficients for W aren't steady in this crystal. As its lengths go from 85% to 102%, their change moves D3's energy by 14.6 meV per atom, by the program s-dftd3. In our tests of HSE06+D3, crystals in which it moved by over 8 meV per atom typically came out 2% larger in volume than in r²SCAN+rVV10, and others 3% smaller. So this cell and its energy may be false.", "D3's coefficients change steeply with this crystal's size, which may have given it a false cell, energy, modulus or magnetic order."]}}, "run_times": {"this_calculation": ["The learned potential PET-MAD, first guess at the structure, which DFT may not use (68 atoms): 32 s on 4 vCPUs (AMD EPYC).", "r²SCAN+D3 single point, 2 runs (68 atoms): 19 s (36 k-points) and 22 s (8 k-points, spin-polarised) on 16 vCPUs (AMD EPYC).", "r²SCAN+D3 relaxation (68 atoms, 8 k-points, 5 steps): 24 s on 16 vCPUs (AMD EPYC).", "r²SCAN+D3 single point with band energies, 3 runs (68 atoms, 12 k-points): from 15 s (bands at 7 k-points) to 45 s (bands at 48 k-points) on 16 vCPUs (AMD EPYC), summing to 80 s.", "s-dftd3, D3 dispersion energies at several volumes (68 atoms): 1 s on 4 vCPUs (AMD EPYC).", "Together these used 41 vCPU-minutes."]}}